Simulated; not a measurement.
{"formula": "C10H12CdN2O8S2", "space_group": "P2_1/c", "property": "orbital make-up of the electronic states", "method": {"name": "r²SCAN+rVV10, with Löwdin's projections of the states", "program": "our DFT code", "known_error": "In our tests on 61 crystals, our DFT code and VASP agreed within 0.05 eV on a centre and 1 point on a share nine times in ten, but another choice of orbitals often changes a share by 10 to 60% of itself, and typically moves a centre by 0.1 eV, or by 0.3 for an early metal's d and 0.7 for a metal's p."}, "notes": ["Our DFT code projects the states on free atoms' orbitals, made orthogonal by Löwdin's method, and our own script averages over energy, so counts and shares are approximate.", "A shell's centre is the mean energy of the middle 80% of its filled states, over all its element's atoms, and its marks are the means around their 10% and 90% points. Its count includes its share of the bonds, so a formally empty shell has one too.", "In our tests against measurement (in arXiv:1505.05245 and arXiv:2007.11150), r²SCAN put the d states of Zn and Cd 1.6 to 3.2 eV too high.", "Energies are from the valence-band top, and states are counted down to −12 eV, or −17 for Cd 4d. A shell may have gaps between its marks, so its centre is a mean and needn't be a level. Weight in a distant band can pull a mark far out, and the centre too.", "The shares of the highest filled and the lowest empty state are means over any states that are degenerate with them. Those within 0.3 eV can differ, since a flatter band nearby can outweigh that state.", "The rest of the states lies in shells that aren't named, such as most elements' outer s, or in no orbital, as between the atoms. Most metals' empty p shells aren't projected on, so their neighbours' counts and shares take in part of that weight.", "The remaining notes are on the crystal's structure and ground state.", "The gap in r²SCAN+rVV10 is typically 20 to 30% too narrow, by our tests."], "caution": "Some of these results are doubtful; see the notes after them.", "structure": {"cell": {"a": 7.766, "b": 13.071, "c": 6.993, "beta": 95.41}, "sites": [["N", "4e", 0.2003, 0.1229, 0.1143], ["H", "4e", 0.0274, 0.2416, 0.057], ["H", "4e", 0.1237, 0.6644, 0.7327], ["H", "4e", 0.1531, 0.5726, 0.873], ["H", "4e", 0.2439, 0.1212, 0.6346], ["H", "4e", 0.3906, 0.0146, 0.179], ["H", "4e", 0.4488, 0.6717, 0.7635], ["Cd", "2a", 0, 0, 0], ["C", "4e", 0.1605, 0.2228, 0.1031], ["C", "4e", 0.2819, 0.2008, 0.6462], ["C", "4e", 0.363, 0.0958, 0.1706], ["C", "4e", 0.4515, 0.2286, 0.7026], ["C", "4e", 0.4916, 0.168, 0.2155], ["O", "4e", 0.0752, 0.5982, 0.7651], ["O", "4e", 0.1971, 0.7167, 0.1508], ["O", "4e", 0.2382, 0.582, 0.394], ["O", "4e", 0.306, 0.5494, 0.0667], ["S", "4e", 0.2943, 0.6261, 0.2171]], "relaxed_in": "r²SCAN+rVV10", "starting_structure": "a measured one from the Crystallography Open Database"}, "values": {"filled_shells": {"N 2p": {"electrons_per_atom": 3.7, "centre_eV": -3.79, "lower_mark_eV": -9.5, "upper_mark_eV": -0.6}, "H 1s": {"electrons_per_atom": 0.6, "centre_eV": -5.64, "lower_mark_eV": -9.3, "upper_mark_eV": -2.7}, "Cd 4d": {"electrons_per_atom": 10.0, "centre_eV": -5.72, "lower_mark_eV": -6.7, "upper_mark_eV": -3.8}, "C 2p": {"electrons_per_atom": 2.8, "centre_eV": -4.39, "lower_mark_eV": -9.5, "upper_mark_eV": -0.6}, "O 2p": {"electrons_per_atom": 4.9, "centre_eV": -2.85, "lower_mark_eV": -6.8, "upper_mark_eV": -0.5}, "S 3p": {"electrons_per_atom": 1.5, "centre_eV": -6.37, "lower_mark_eV": -10.3, "upper_mark_eV": -3.7}}, "shares_within_0.3_eV_of_the_valence_band_top_percent": {"O 2p": 62, "C 2p": 21, "N 2p": 9, "Cd 4d": 3, "H 1s": 1, "the rest": 3}, "shares_within_0.3_eV_of_the_conduction_band_bottom_percent": {"C 2p": 70, "N 2p": 23, "O 2p": 1, "S 3p": 1, "the rest": 5}, "shares_of_the_highest_filled_state_percent": {"O 2p": 30, "N 2p": 27, "C 2p": 24, "Cd 4d": 8, "H 1s": 3, "the rest": 8}, "shares_of_the_lowest_empty_state_percent": {"C 2p": 70, "N 2p": 21, "O 2p": 2, "S 3p": 1, "the rest": 5}}, "ground_state": {"method": "r²SCAN+rVV10", "program": "our DFT code", "energy_above_hull_meV_per_atom": 209, "magnetic_order": "none"}, "notes_on_the_results": {"notes": ["What a shell has below the lowest energy that is counted, as in the 2s bands of N, O and F, is left out, so its count can be short. That limit may run through a band here, so the marks and centres of S 3p may depend on it.", "The remaining notes are on the crystal's structure and ground state.", "Its volume ends 5% smaller than in the measured structure from which it began. The calculation leaves out thermal and zero-point expansion."]}, "run_times": {"this_property": ["Our DFT code, r²SCAN+rVV10 single point with density of states (70 atoms, 48 k-points, 280-point k-mesh for the density of states): 2.5 min on 16 vCPUs (AMD EPYC)."]}}